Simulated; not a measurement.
{"series": "Core levels after a step on bare Mo(110): first a precursor of Mo dissociates at its bond to Cl; and in this step the fragment gives Cl to the face", "what_changes": "the rest of the precursor", "about": "These values are gathered from the members' own records, and the series may have further members that aren't given here. A pair of members is compared in the methods that have both. The methods disagree on it if two put it in opposite orders, each by more than any stated margin, and it's otherwise too close to tell if one is within that margin. Signs are counted likewise. A percentage is null where the mean size is within the margin. Agreement between methods doesn't show that they're right.", "quantities": [{"quantity": "Mo 3d5/2 binding energy from the Fermi level, in eV", "methods_and_checks": ["Plane-wave PAW DFT in VASP 6.6.1, as the difference of total energies with and without a core hole, corrected on a surface for the hole's periodic images. Each functional takes the same structure, which r²SCAN+rVV10 in our DFT code relaxed, mostly from a learned potential's proposal. Each element's binding energies are tied to one measured line, so the functionals' agreement on their size shows little, and it's their changes between members that test them. The runs have a frozen core, and on our test molecules r²SCAN's 2p shifts of Al, Si, P and S were on average 6 to 7% larger than all-electron PySCF's, by up to 0.6 eV, and some metals' were off by as large a share or more. A small shift whose initial- and final-state parts nearly cancel can be off by a larger one. A member with unlike atoms of an element gives the sort that its note names. Unless the quantity names an element, that atom can be of another element from one member to the next, as the one that binds comes first. Outside metals each face has its own zero, its vacuum level, so a change of binding energy between faces includes that of their potentials, and spectra wouldn't show it as it stands. Members can differ in their site and coverage, and their own records have the known errors."], "members": [{"member": "MoCl₅", "note": "3d5/2 of Mo in Cl3Mo, bonded to 3 Cl, and to 3 Mo of the surface; its own record has a doubt; its sort is unchecked against measurements", "r²SCAN": 227.62, "RPBE": 227.62, "PBEsol": 227.64}, {"member": "MoO₂Cl₂", "note": "3d5/2 of Mo in MoO2, bonded to 2 O, and to 4 Mo of the surface; its own record has a doubt; its sort is unchecked against measurements", "r²SCAN": 227.95, "RPBE": 227.89, "PBEsol": 227.9}], "agreement": {"margin": 0.1, "all methods": {"on_each_member's_sign": {"agree": 2, "disagree": 0}, "on_each_pair's_order": {"agree": 1, "disagree": 0}}, "RPBE against r²SCAN": {"on_each_member's_sign": {"agree": 2, "disagree": 0}, "on_each_pair's_order": {"agree": 1, "disagree": 0}, "mean_difference": -0.03, "mean_absolute_difference_as_percent_of_the_mean_size": 0.0, "mean_absolute_difference_in_changes_between_members_as_percent_of_their_mean_size": 18.2}, "PBEsol against r²SCAN": {"on_each_member's_sign": {"agree": 2, "disagree": 0}, "on_each_pair's_order": {"agree": 1, "disagree": 0}, "mean_difference": -0.015, "mean_absolute_difference_as_percent_of_the_mean_size": 0.0, "mean_absolute_difference_in_changes_between_members_as_percent_of_their_mean_size": 21.2}}}, {"quantity": "Cl 2p3/2 binding energy from the Fermi level, in eV", "methods_and_checks": ["Plane-wave PAW DFT in VASP 6.6.1, as the difference of total energies with and without a core hole, corrected on a surface for the hole's periodic images. Each functional takes the same structure, which r²SCAN+rVV10 in our DFT code relaxed, mostly from a learned potential's proposal. Each element's binding energies are tied to one measured line, so the functionals' agreement on their size shows little, and it's their changes between members that test them. The runs have a frozen core, and on our test molecules r²SCAN's 2p shifts of Al, Si, P and S were on average 6 to 7% larger than all-electron PySCF's, by up to 0.6 eV, and some metals' were off by as large a share or more. A small shift whose initial- and final-state parts nearly cancel can be off by a larger one. A member with unlike atoms of an element gives the sort that its note names. Unless the quantity names an element, that atom can be of another element from one member to the next, as the one that binds comes first. Outside metals each face has its own zero, its vacuum level, so a change of binding energy between faces includes that of their potentials, and spectra wouldn't show it as it stands. Members can differ in their site and coverage, and their own records have the known errors."], "members": [{"member": "MoCl₅", "note": "2p3/2 of Cl, bonded to 3 Mo of the surface; its own record has a doubt; its sort is unchecked against measurements", "r²SCAN": 199.3, "RPBE": 199.32, "PBEsol": 199.37}, {"member": "MoO₂Cl₂", "note": "2p3/2 of Cl, bonded to 3 Mo of the surface; its own record has a doubt; its sort is unchecked against measurements", "r²SCAN": 199.41, "RPBE": 199.45, "PBEsol": 199.48}], "agreement": {"margin": 0.1, "all methods": {"on_each_member's_sign": {"agree": 2, "disagree": 0}, "on_each_pair's_order": {"agree": 1, "disagree": 0}}, "RPBE against r²SCAN": {"on_each_member's_sign": {"agree": 2, "disagree": 0}, "on_each_pair's_order": {"agree": 1, "disagree": 0}, "mean_difference": 0.03, "mean_absolute_difference_as_percent_of_the_mean_size": 0.0, "mean_absolute_difference_in_changes_between_members_as_percent_of_their_mean_size": 18.2}, "PBEsol against r²SCAN": {"on_each_member's_sign": {"agree": 2, "disagree": 0}, "on_each_pair's_order": {"agree": 1, "disagree": 0}, "mean_difference": 0.07, "mean_absolute_difference_as_percent_of_the_mean_size": 0.0, "mean_absolute_difference_in_changes_between_members_as_percent_of_their_mean_size": 0.0}}}, {"quantity": "shift from the substrate's own line, of a surface atom that the species has changed, in eV", "methods_and_checks": ["Plane-wave PAW DFT in VASP 6.6.1, as the difference of total energies with and without a core hole, corrected on a surface for the hole's periodic images. Each functional takes the same structure, which r²SCAN+rVV10 in our DFT code relaxed, mostly from a learned potential's proposal. Each element's binding energies are tied to one measured line, so the functionals' agreement on their size shows little, and it's their changes between members that test them. The runs have a frozen core, and on our test molecules r²SCAN's 2p shifts of Al, Si, P and S were on average 6 to 7% larger than all-electron PySCF's, by up to 0.6 eV, and some metals' were off by as large a share or more. A small shift whose initial- and final-state parts nearly cancel can be off by a larger one. A member with unlike atoms of an element gives the sort that its note names. Unless the quantity names an element, that atom can be of another element from one member to the next, as the one that binds comes first. Outside metals each face has its own zero, its vacuum level, so a change of binding energy between faces includes that of their potentials, and spectra wouldn't show it as it stands. Members can differ in their site and coverage, and their own records have the known errors."], "members": [{"member": "MoCl₅", "note": "3d5/2 of surface Mo bonded to 10 Mo, and to Mo and Cl of the species; its own record has a doubt; its sort is unchecked against measurements", "r²SCAN": -0.14, "RPBE": -0.14, "PBEsol": -0.14}, {"member": "MoO₂Cl₂", "note": "3d5/2 of surface Mo bonded to 10 Mo, and to O and Mo of the species; its own record has a doubt; its sort is unchecked against measurements", "r²SCAN": -0.05, "RPBE": -0.06, "PBEsol": -0.07}], "agreement": {"margin": 0.1, "all methods": {"on_each_member's_sign": {"agree": 1, "disagree": 0, "too_close_to_tell": 1}, "on_each_pair's_order": {"agree": 0, "disagree": 0, "too_close_to_tell": 1}}, "RPBE against r²SCAN": {"on_each_member's_sign": {"agree": 1, "disagree": 0, "too_close_to_tell": 1}, "on_each_pair's_order": {"agree": 0, "disagree": 0, "too_close_to_tell": 1}, "mean_difference": -0.005, "mean_absolute_difference_as_percent_of_the_mean_size": null, "mean_absolute_difference_in_changes_between_members_as_percent_of_their_mean_size": null}, "PBEsol against r²SCAN": {"on_each_member's_sign": {"agree": 1, "disagree": 0, "too_close_to_tell": 1}, "on_each_pair's_order": {"agree": 0, "disagree": 0, "too_close_to_tell": 1}, "mean_difference": -0.01, "mean_absolute_difference_as_percent_of_the_mean_size": null, "mean_absolute_difference_in_changes_between_members_as_percent_of_their_mean_size": null}}}]}